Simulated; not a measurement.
{"title": "Cl* + H* → HCl(g), at two top atoms that face each other across a trough (Al–Cl and Sb–H) on AlSb(110)", "sort": "recombinative desorption", "process": "epitaxy on AlSb from the vapour, or its doping, pretreatment or contamination", "equation": "Cl* + H* → HCl(g)", "surface": "AlSb(110): unreconstructed, and the face of cleavage rather than the usual one of growth. It is clean but for the reacting site. The site is two top atoms that face each other across a trough (Al and Sb), of which the first bears Cl and the second H. In the equation, * marks a group on the surface.", "series": [{"series": "recombinative desorption, as the crystal changes (reaction: Cl* + H* → HCl(g); face: (110); cover of the other sites: none; site: two top atoms that face each other across a trough)", "what_changes": "the crystal", "here": "AlSb, at two top atoms that face each other across a trough (Al–Cl and Sb–H)"}, {"series": "recombinative desorption, as the reaction changes (crystal: AlSb; face: (110); cover of the other sites: none; site: two top atoms that face each other across a trough)", "what_changes": "the reaction", "here": "Cl* + H* → HCl(g), at two top atoms that face each other across a trough (Al–Cl and Sb–H)"}, {"series": "recombinative desorption, as the site changes (reaction: Cl* + H* → HCl(g); crystal: AlSb; face: (110); cover of the other sites: none)", "what_changes": "the site", "here": "at two top atoms that face each other across a trough (Al–Cl and Sb–H)"}], "method": {"slab": "The slab has 5 atomic layers, and was built at the bulk's r²SCAN+rVV10 lattice constants. Its lowest layer is held, as is the underside's ending of H. The top's reconstruction and cover were chosen, and weren't tested against others. For this record DFT relaxed all but the 24 held atoms of the slab's 74 (Al₃₀Sb₃₀H₁₃Cl), in a periodic cell of 13.06 by 12.32 Å at 90° (1.61 nm²) that is 25 Å high.", "dft": "Plane-wave PAW DFT in our DFT code, with a cutoff of 510 eV (around which the plane waves fade out), a 2×2 mesh of k-points shifted from Γ by 0.5 and 0.5 of a step, Gaussian smearing of 0.02 eV and a dipole correction. Each gas is one molecule in a box, at the same cutoff. Structures were converged on r²SCAN+rVV10's own forces, to 0.03 eV/Å unless a doubt says otherwise, by our optimiser, in which a learned potential only chooses the next point. Each energy is then a single point with a search for lower electronic states, magnetic ones included. The values in HSE06-D3(BJ), rev-vdW-DF2, RPBE and ωB97M-V are such single points on r²SCAN+rVV10's structures, and not those methods' own minima or saddles. RPBE has no dispersion term, so can put a state that dispersion binds, as it does a large adsorbed molecule, far too high.", "search": "Paths were searched with the potential PET-MAD (PET-MAD-S 1.6, learned from r²SCAN without spin), with D3(BJ) added. From 1 choice of reacting atoms it relaxed 95 poses with the bonds half made, tried to climb from 1 of them to saddles, and drove the bonds from 10 other starts, and found 11 paths, repeats included. 2 of the lowest paths were then tried in DFT. The record gives one that runs downhill from the gas if there is one, and otherwise the lowest, preferring those without side reactions. A lower path, or another reaction altogether, may exist.", "zero_point_terms": "They are harmonic, from the vibrations of 10 atoms at and around the reacting bonds, with all the others held. Each is for r²SCAN+rVV10's own states, and needn't suit a method whose value is between others.", "warnings": "The optimiser's points go through the program's interface for dynamics, which can warn of a trajectory's energy whenever the search jumps to an unrelated structure. A real change of electronic state at a given structure shows against its single point, and is then listed as a doubt."}, "known_errors": ["This sort of step missed our check against measurements. Against 6 measured barriers to the desorption of H₂ from Si, Ge and diamond, and of HCl and HBr from Ge, with zero-point terms added and the lowest of our mechanisms for each, r²SCAN+rVV10 was off by 0.33 eV on average (15% of their mean size), and too high in 4. On the same structures the error was 0.34 eV (15%) in HSE06-D3(BJ), 0.43 eV (19%) in rev-vdW-DF2, 0.49 eV (21%) in RPBE. Of 8 differences over 0.3 eV between those cases, r²SCAN+rVV10 had the right sign in 8, and was off by 0.63 eV (39%) on average. Most of the references rest on desorption peaks with an assumed prefactor, and are uncertain by about 15%. The largest misses, on diamond, are each for one mechanism. ", "In 94 random steps of this kind, a second search with two to four times the tries found a path more than 0.1 eV lower, or one with no barrier, in 6, where barriers averaged 1.0 eV. Six slower ones hadn't ended, and neither search can find a mechanism that wasn't among its routes.", "On our structures, mostly of non-metals, VASP's single points repeated 133 of r²SCAN+rVV10's barriers to 0.008 eV on average (1% of their mean size), and 159 reaction energies to 0.012 eV (1%). A finer k-mesh moved such values by under 0.01 eV on average (under 1%), and by 0.17 eV at most.", "Energies are electronic ones, extrapolated to no smearing, with no zero-point, thermal or entropy terms and no spin–orbit coupling. They hold for this slab and coverage, and the slab's size wasn't varied for this case."], "doubts": ["Some of these results are doubtful; see the notes after them."], "reacting_bonds": {"site_and_mechanism": "the two groups join and leave", "bonds_to_form": ["Cl74–H73"], "bonds_to_break": ["Sb10–H73"], "bonds_free_to_break_or_stay": ["Al8–Cl74"]}, "outcome": "No saddle was found. The atoms were dragged into the product's bonding, and fell out of it when they were let go. So as far as it was followed, the step needs only the rise to the products apart. The rest of the way to the gas wasn't calculated.", "values": [{"quantity": "rise with no saddle", "definition": "The energy of the products apart less that of the surface before the step. r²SCAN+rVV10 found no saddle on the way. The other methods didn't test for one.", "eV": {"r²SCAN+rVV10": 1.37, "HSE06-D3(BJ)": 1.39, "rev-vdW-DF2": 1.24, "RPBE": 0.86, "ωB97M-V": 1.39}, "agreement": "The slab's 4 methods with dispersion span 0.15 eV, or 11% of r²SCAN+rVV10's value.", "zero_point_term_to_add_eV": {"r²SCAN+rVV10": -0.03}}, {"quantity": "reaction energy", "definition": "The energy of the products apart less that of the surface before the step. It's negative where the step releases energy. The surface after is the lowest of 2 relaxed forms.", "eV": {"r²SCAN+rVV10": 1.37, "HSE06-D3(BJ)": 1.39, "rev-vdW-DF2": 1.24, "RPBE": 0.86, "ωB97M-V": 1.39}, "agreement": "The slab's 4 methods with dispersion agree on the sign, and span 0.15 eV, or 11% of r²SCAN+rVV10's value. RPBE, without dispersion, has the same sign as r²SCAN+rVV10.", "zero_point_term_to_add_eV": {"r²SCAN+rVV10": -0.03}}], "states": {"about": "All of these are r²SCAN+rVV10's, unless a key names another method. An atom's number is its place in the cell, and a bonded neighbour is any atom within about 1.3 times the sum of the covalent radii, which at a saddle can be a mere contact. Energies count from the surface before the step, with any arriving gas far away. Stiff vibrations are the harmonic ones above 1300 cm⁻¹, of the atoms around the reacting bonds alone. A slab's gap and edges are those of the whole thin slab at its k-points, surface states and underside included, so they aren't the material's own. Those points omit Γ, so they can overstate even the slab's gap, and serve only to compare states. Where a molecule has no bound empty level, its LUMO is a state of its box. The dipole is the whole cell's, and is positive where its positive end is on top.", "in_order": [{"state": "the surface before the step", "is": "a minimum", "energy_eV": 0.0, "lengths_Å": {"Cl74–H73": 3.23, "Sb10–H73": 1.69, "Al8–Cl74": 2.16}, "stiff_vibrations_per_cm": [1978], "bonded_neighbours_Å": {"Al8": "Cl74 2.16, Sb20 2.69, Sb5 2.70, Sb4 2.70", "Sb10": "H73 1.69, Al1 2.68, Al2 2.68, Al22 2.72", "H73": "Sb10 1.69", "Cl74": "Al8 2.16"}, "bader_charges_e": {"Al8": 1.98, "Sb10": -1.0, "H73": -0.23, "Cl74": -0.86}, "gap_eV": {"r²SCAN+rVV10": 1.41, "HSE06-D3(BJ)": 1.75}, "band_edges_from_the_vacuum_eV": {"r²SCAN+rVV10": {"highest_filled": -5.46, "lowest_empty": -4.04}, "HSE06-D3(BJ)": {"highest_filled": -5.63, "lowest_empty": -3.88}}, "dipole_e_Å": -0.02}, {"state": "the path's start", "is": "a minimum", "energy_eV": 0.0, "lengths_Å": {"Cl74–H73": 3.22, "Sb10–H73": 1.69, "Al8–Cl74": 2.16}}, {"state": "the path's end", "is": "no minimum, but the point to which the atoms were dragged", "energy_eV": 1.2, "lengths_Å": {"Cl74–H73": 1.28, "Sb10–H73": 3.51, "Al8–Cl74": 4.28}}, {"state": "the surface after the step", "is": "a minimum", "bonded_neighbours_Å": {"Al8": "Sb20 2.63, Sb4 2.64, Sb5 2.64", "Sb10": "Al1 2.64, Al2 2.64, Al22 2.68"}, "bader_charges_e": {"Al8": 1.65, "Sb10": -1.59}, "gap_eV": {"r²SCAN+rVV10": 1.43, "HSE06-D3(BJ)": 1.76}, "band_edges_from_the_vacuum_eV": {"r²SCAN+rVV10": {"highest_filled": -5.35, "lowest_empty": -3.91}, "HSE06-D3(BJ)": {"highest_filled": -5.5, "lowest_empty": -3.75}}, "dipole_e_Å": 0.15}, {"state": "the leaving gas", "is": "a molecule of HCl", "lengths_Å": {"Cl74–H73": 1.28}, "stiff_vibrations_per_cm": [2972], "bonded_neighbours_Å": {"H73": "Cl74 1.28", "Cl74": "H73 1.28"}, "bader_charges_e": {"H73": 0.29, "Cl74": -0.29}, "homo_lumo_gap_eV": {"r²SCAN+rVV10": 7.77, "HSE06-D3(BJ)": 8.29}}]}, "structures": {"about": "Positions in Å of the reacting groups and the atoms that hold them, with the vacuum along +z. The slab is periodic in its plane, so two bonded atoms may be printed a cell apart. The minima and saddles are r²SCAN+rVV10's.", "the path's start": "Al1 -0.22 11.90 15.57; Al2 4.61 11.91 15.59; Sb4 2.20 4.32 16.40; Sb5 6.49 4.34 16.39; Al8 4.33 5.95 16.13; Sb10 2.19 10.80 15.92; Sb20 4.38 7.54 13.96; Al22 2.22 9.06 13.83; H73 2.18 9.76 17.26; Cl74 4.27 7.36 17.77", "the surface after the step": "Al1 0.00 11.77 15.58; Al2 4.35 11.77 15.58; Sb4 2.18 4.33 16.36; Sb5 6.53 4.33 16.36; Al8 4.36 5.61 15.58; Sb10 2.18 10.49 16.36; Sb20 4.35 7.65 13.92; Al22 2.18 9.20 14.01"}, "notes_on_the_results": {"doubts": ["Another proposed path, which might be lower, came to nothing in DFT. It reacted in another way first."]}, "run_times": ["relaxations with the learned potential PET-MAD and D3(BJ) (74 atoms): 30 s on 8 vCPUs (AMD EPYC).", "search for the step's paths with the learned potential PET-MAD and D3(BJ) (74 atoms): 338 s on 16 vCPUs (AMD EPYC).", "r²SCAN+rVV10 relaxation in our DFT code, with the learned potential PET-MAD choosing the steps, 3 runs (72 to 74 atoms): 46 to 92 s each on 16 vCPUs (AMD EPYC, Intel Xeon).", "r²SCAN+rVV10 single point in our DFT code, with a search for lower electronic states, 6 runs (72 to 74 atoms): 89 to 219 s each on 16 vCPUs (AMD EPYC, Intel Xeon).", "r²SCAN+rVV10 search for saddles and their ends in our DFT code, with the learned potential PET-MAD choosing the steps (74 atoms): 4,291 s on 16 vCPUs (Intel Xeon).", "r²SCAN+rVV10 relaxation of a molecule in our DFT code, with the learned potential PET-MAD choosing the steps (2 atoms): 37 s on 8 vCPUs (Intel Xeon).", "r²SCAN+rVV10 single point of a molecule in our DFT code, with a search for lower electronic states (2 atoms): 37 s on 8 vCPUs (Intel Xeon).", "rev-vdW-DF2 single point of a molecule in our DFT code, with a search for lower electronic states (2 atoms): 32 s on 8 vCPUs (Intel Xeon).", "RPBE single point of a molecule in our DFT code, with a search for lower electronic states (2 atoms): 6 s on 8 vCPUs (AMD EPYC).", "HSE06-D3(BJ) single point of a molecule in our DFT code, with a search for lower electronic states (2 atoms): 32 s on 8 vCPUs (Intel Xeon).", "ωB97M-V single point of a molecule in our DFT code, with a search for lower electronic states (2 atoms): 31 s on 8 vCPUs (AMD EPYC).", "rev-vdW-DF2 single point in our DFT code, with a search for lower electronic states, 2 runs (72 to 74 atoms): 77 to 201 s each on 16 vCPUs (AMD EPYC, Intel Xeon).", "RPBE single point in our DFT code, with a search for lower electronic states, 2 runs (72 to 74 atoms): 93 to 112 s each on 16 vCPUs (Intel Xeon).", "HSE06-D3(BJ) single point in our DFT code, with a search for lower electronic states (74 atoms): 22 s on one H100.", "ωB97M-V single point in our DFT code, with a search for lower electronic states (74 atoms): 57 s on one H100.", "HSE06-D3(BJ) single point in our DFT code, with a search for lower electronic states (72 atoms): 1,553 s on 16 vCPUs (Intel Xeon).", "ωB97M-V single point in our DFT code, with a search for lower electronic states (72 atoms): 5,275 s on 16 vCPUs (Intel Xeon).", "r²SCAN+rVV10 force constants by finite differences in our DFT code, 2 runs (72 to 74 atoms): 1,330 to 1,548 s each on 16 vCPUs (Intel Xeon, Intel Xeon Platinum 8259CL).", "r²SCAN+rVV10 force constants by finite differences in our DFT code (2 atoms): 73 s on 8 vCPUs (Intel Xeon)."]}